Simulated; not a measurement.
{"formula": "SnTeSe3", "space_group": "P6_3mc", "property": "orbital make-up of the electronic states", "method": {"name": "r²SCAN+rVV10, with Löwdin's projections of the states", "program": "our DFT code", "known_error": "In our tests on 61 crystals, our DFT code and VASP agreed within 0.05 eV on a centre and 1 point on a share nine times in ten, but another choice of orbitals often changes a share by 10 to 60% of itself, and typically moves a centre by 0.1 eV, or by 0.3 for an early metal's d and 0.7 for a metal's p."}, "notes": ["Our DFT code projects the states on free atoms' orbitals, made orthogonal by Löwdin's method, and our own script averages over energy, so counts and shares are approximate.", "A shell's centre is the mean energy of the middle 80% of its filled states, over all its element's atoms, and its marks are the means around their 10% and 90% points. Its count includes its share of the bonds, so a formally empty shell has one too.", "Energies are from the Fermi level, and states are counted down to −17 eV. A shell may have gaps between its marks, so its centre is a mean and needn't be a level. Weight in a distant band can pull a mark far out, and the centre too.", "Densities of states are of both spins, and are converged to about 5%, except beside narrow peaks and in dips. Those at the Fermi level are averaged over about 0.1 eV, so beside a steep edge they take in its tail.", "The rest of the states lies in shells that aren't named, such as most elements' outer s, or in no orbital, as between the atoms.", "These states are calculated without spin–orbit coupling, which would split Se 4p, Sn 5p and Te 5p."], "caution": "The crystal's structure or ground state is in some doubt; see the notes after the results.", "structure": {"cell": {"a": 4.018, "c": 19.672}, "sites": [["Sn", "2b", "1/3", "2/3", 0], ["Te", "2a", 0, 0, 0.2012], ["Se", "2a", 0, 0, 0.4247], ["Se", "2b", "1/3", "2/3", 0.2832], ["Se", "2b", "1/3", "2/3", 0.6154]], "relaxed_in": "r²SCAN+rVV10", "starting_structure": "a calculated one from the Alexandria database"}, "values": {"filled_shells": {"Sn 5s": {"electrons_per_atom": 1.8, "centre_eV": -6.12, "lower_mark_eV": -9.6, "upper_mark_eV": -0.7}, "Sn 5p": {"electrons_per_atom": 1.9, "centre_eV": null, "lower_mark_eV": null, "upper_mark_eV": -1.3}, "Te 5s": {"electrons_per_atom": 2.0, "centre_eV": -12.03, "lower_mark_eV": -15.3, "upper_mark_eV": -4.3}, "Te 5p": {"electrons_per_atom": 3.3, "centre_eV": null, "lower_mark_eV": null, "upper_mark_eV": -2.6}, "Se 4p": {"electrons_per_atom": 4.4, "centre_eV": -3.22, "lower_mark_eV": -6.3, "upper_mark_eV": -1.2}}, "states_at_the_fermi_level_per_eV_per_atom": 0.024, "mean_states_per_eV_per_atom_in_ranges_from_the_fermi_level": {"−1.5 to 0 eV": 0.36, "−0.3 to 0 eV": 0.13, "0 to 0.3 eV": 0.034, "0 to 1.5 eV": 0.51}, "shares_at_the_fermi_level_percent": {"Se 4p": 55, "Te 5p": 20, "Sn 5s": 11, "Sn 5p": 7, "Te 5s": 1, "the rest": 6}, "states_at_the_fermi_level_per_eV_per_atom_of_its_element": {"Sn 5s": 0.013, "Sn 5p": 0.008, "Te 5s": 0.001, "Te 5p": 0.024, "Se 4p": 0.022}}, "ground_state": {"method": "r²SCAN+rVV10", "program": "our DFT code", "energy_above_hull_meV_per_atom": 102, "magnetic_order": "none"}, "notes_on_the_results": {"notes": ["Part of Sn 5p lies far down, among the s bands, which pull its lower mark down to −13.0 eV, and can pull its centre too, which comes out at −4.32 eV, so neither is given as a value.", "Part of Te 5p lies far down, among the s bands, which pull its lower mark down to −10.2 eV, and can pull its centre too, which comes out at −5.06 eV, so neither is given as a value.", "Within 1.5 eV of the Fermi level the density of states, per eV and atom and averaged over about 0.1 eV, is highest (0.99) at +1.30 eV. Within 1.5 eV of the Fermi level it is lowest (0.014) at +0.05 eV.", "The remaining notes are on the crystal's structure and ground state.", "The ground state's bands, in r²SCAN+rVV10, touch or overlap only slightly, and that functional can close a real gap."]}, "run_times": {"this_property": ["Our DFT code, r²SCAN+rVV10 single point with density of states (10 atoms, 243 k-points, 1,444-point k-mesh for the density of states): 37 s on 16 vCPUs (AMD EPYC)."]}}